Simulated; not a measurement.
{"material": "amorphous SiO₂/largely crystalline HfO₂ with an oxide layer of 75% Lu and 25% Pm", "family": "dipole layers between amorphous silica and largely crystalline hafnia", "design": {"dopant": "Pm", "codopant": "Lu", "share": 75}, "added_cations_1e14_per_cm2": {"Lu": 5.44, "Pm": 1.81}, "method": "Learned potentials made this structure. NEP89 quenched the two films, and PET-MAD relaxed them, and then, with every mass set to 25 u, melted the middle of the stack at 5000 K, held it at 3200 K for 4.5 ps, cooled it to 1400 K in 9 ps and then to 100 K, and relaxed it. r²SCAN in our DFT code at 500 eV (PAW, Γ point, dipole correction) then relaxed it for up to 12 steps, towards 0.12 eV/Å. Atoms tagged 0 stayed where the potentials put them, and those tagged 2 moved as one body. The undoped stacks' and crystalline oxides' values were calculated beforehand in our DFT code, with the same PAW files. A threshold shift is the vacuum step of a blank, which is the same stack with a layer of HfO₂, less this stack's. The learned potential is poor for open 4f shells, so it melted La in place of Pm, and only the DFT relaxation tells the two apart. There Pm is trivalent, with its 4f electrons held in the core, so their levels are left out of the gap.", "check_against_measurements": "This method missed its check: for six elements, differences between mean shifts were 0.32 V off, where 0.25 was allowed and predicting no change gives 0.44. That supports a large change's direction, and not its size. The other quantities are unchecked. No measured shift was compared for Lu. No measured shift was compared for Pm.", "limits": "There is no silicon channel, gate metal or fixed charge, and the layer was put at the interface by hand. The potentials have no explicit long-range electrostatics. PET-MAD's energies favour large dipoles more than r²SCAN's do, so it probably exaggerates differences between layers. The slab's free faces can set its gap. The melt's height is fixed by an assumed volume for each oxide, which the added thickness mostly repeats.", "note": "This is one small glass. Its step scatters from glass to glass by 0.6 to 1.2 V, depending on the layer, so only the mean of many is a prediction. A state's shares are as our DFT code divides it among the atoms, and another division would give other shares.", "caution": "Some of these results are doubtful; see the notes after them.", "zero_of_the_shifts": "The blank only adds HfO₂ to HfO₂, which should shift nothing, yet its vacuum step lies 0.26 ± 0.05 V from that of the stack with no layer, for an unknown cause. So the zero of these shifts is unsure by about that much, and those from the blank were mostly more negative than the measured ones.", "threshold_shift_of_all_cells_V": {"mean": -0.288, "standard_error": 0.068, "cells": 128, "mean_from_the_stack_with_no_layer": -0.024}, "r2SCAN": {"vacuum_step_hafnia_less_silica_eV": -2.062, "slab_gap_eV": 3.98, "highest_filled_state_shares": {"O": 0.93, "Si": 0.03, "Hf": 0.0, "Lu": 0.04, "Pm": 0.0}, "lowest_empty_state_shares": {"O": 0.43, "Si": 0.01, "Hf": 0.52, "Lu": 0.04, "Pm": 0.01}, "threshold_shift_V": 0.437, "largest_force_left_eV_per_angstrom": 0.104, "dopants": {"Lu": {"effective_coordination_number": 5.05, "oxygen_bond_angstrom": 2.198, "share_of_its_oxygens_on_Si": 0.62, "share_of_its_oxygens_on_Hf": 0.42}, "Pm": {"effective_coordination_number": 5.16, "oxygen_bond_angstrom": 2.363, "share_of_its_oxygens_on_Si": 0.73, "share_of_its_oxygens_on_Hf": 0.45}}, "Si_O_Si_bridges": 39, "oxygens_on_one_Si": 18, "O_O_bonds": 0}, "structure_from_the_learned_potentials": {"cell_angstrom": [10.5, 10.5, 29.0], "elements": "O Si O O O O O O O O O O O Si Si Si O O Si Si O O O O Si Si O Si Si O Si O Si O O O O Si O Si Si O O O Si O O O O O Si O O O O O O O Si O Si O Si O O Si Si Si Si O O O O Hf O O O Hf O O O Hf O O Hf O O Hf Hf O O Hf O O O O Hf O O O O Hf Hf O Hf O Hf Hf O Hf O O O Hf O O Hf O O Hf O O O Hf Hf O Hf O O O O Hf Hf O O Hf O O O O O Hf O O Lu O Lu O O Lu Lu O O O O O Lu O O O Pm Pm O Lu", "tags": "10011000111011110011001000001110011011000111110101101001111000011100110012112122211122112221111112212122222121121222112122112111221221122111222111111111111111111111", "positions_angstrom": [[7.006, 8.944, 11.682], [8.002, 7.991, 5.971], [7.133, 3.147, 7.342], [7.97, 6.478, 9.33], [1.276, 6.382, 10.793], [8.863, 3.274, 5.435], [6.727, 7.056, 5.585], [1.797, 2.548, 8.421], [8.802, 7.081, 12.352], [8.517, 7.931, 14.928], [3.207, 7.836, 9.914], [3.029, 1.208, 6.507], [9.535, 9.517, 12.377], [5.682, 9.864, 11.886], [1.206, 1.244, 11.535], [0.072, 3.883, 15.337], [7.755, 9.486, 5.31], [6.931, 1.698, 5.086], [4.853, 4.72, 11.402], [4.339, 8.69, 14.561], [6.109, 5.636, 7.718], [7.339, 0.576, 7.446], [10.493, 3.666, 10.1], [2.779, 5.827, 8.323], [5.842, 5.8, 6.13], [6.678, 1.872, 8.213], [9.803, 2.257, 7.89], [6.895, 0.259, 5.887], [4.432, 8.786, 9.344], [9.103, 3.55, 16.005], [8.968, 6.698, 13.993], [10.271, 7.116, 8.103], [10.006, 3.238, 6.572], [10.373, 1.498, 12.535], [10.398, 3.96, 13.742], [5.298, 10.439, 5.889], [5.844, 5.546, 10.408], [6.454, 2.281, 11.26], [10.113, 4.796, 7.018], [2.876, 5.554, 6.723], [8.895, 7.682, 8.761], [7.028, 1.917, 9.77], [5.091, 3.147, 11.094], [4.781, 9.772, 10.562], [8.533, 8.486, 11.602], [2.052, 2.582, 11.741], [8.03, 8.326, 7.556], [3.356, 5.149, 10.832], [1.516, 6.285, 6.138], [6.099, 0.898, 12.082], [9.845, 0.265, 13.394], [4.183, 9.732, 8.055], [7.532, 3.053, 12.12], [0.881, 2.665, 5.923], [4.234, 6.1, 6.0], [9.155, 8.567, 10.092], [4.838, 9.291, 13.133], [0.16, 6.69, 14.096], [2.624, 6.288, 9.881], [3.01, 3.944, 6.53], [10.464, 6.344, 6.679], [6.355, 4.455, 5.315], [4.367, 0.51, 7.093], [5.006, 5.107, 12.939], [0.51, 1.072, 10.059], [6.374, 6.339, 9.137], [2.219, 2.569, 6.842], [7.271, 3.165, 5.73], [0.342, 2.419, 9.159], [5.664, 7.797, 9.051], [9.401, 7.14, 5.673], [5.075, 1.674, 7.995], [0.366, 10.022, 20.078], [9.207, 10.052, 23.487], [2.283, 6.928, 18.091], [2.465, 9.522, 18.714], [5.707, 8.588, 22.093], [9.169, 6.031, 19.772], [2.207, 0.811, 21.907], [2.208, 3.337, 22.095], [7.458, 0.846, 23.862], [7.394, 8.745, 18.45], [4.236, 4.991, 19.164], [0.401, 10.106, 14.434], [7.456, 7.47, 22.383], [3.956, 6.096, 23.854], [9.194, 2.215, 18.291], [3.97, 3.982, 17.167], [2.208, 10.054, 23.488], [3.958, 8.904, 23.914], [9.205, 0.806, 21.904], [5.831, 0.904, 19.822], [7.478, 2.024, 20.338], [2.288, 3.906, 18.424], [3.939, 2.067, 16.44], [7.444, 7.281, 20.29], [5.694, 0.878, 16.374], [3.958, 0.846, 23.858], [2.208, 8.587, 22.096], [1.864, 10.345, 11.975], [5.708, 6.063, 21.901], [2.14, 5.596, 19.6], [3.957, 2.221, 22.387], [9.207, 3.332, 22.098], [5.707, 4.805, 23.483], [7.454, 3.656, 23.913], [3.956, 7.472, 22.385], [0.479, 3.114, 17.936], [7.456, 8.904, 23.91], [3.988, 8.214, 18.54], [3.918, 1.615, 20.191], [0.458, 3.653, 23.913], [7.553, 4.867, 19.188], [5.708, 10.055, 23.487], [9.209, 8.583, 22.095], [0.454, 6.094, 23.863], [9.199, 0.82, 19.749], [5.219, 9.8, 18.677], [9.211, 6.056, 21.902], [2.041, 0.752, 19.809], [2.202, 6.06, 21.904], [3.958, 3.655, 23.913], [0.166, 4.77, 19.284], [0.43, 8.599, 18.625], [0.457, 7.466, 22.388], [3.415, 5.279, 15.839], [5.901, 5.909, 19.735], [5.287, 7.584, 15.173], [0.458, 8.903, 23.914], [7.457, 6.097, 23.854], [6.07, 1.884, 18.075], [2.207, 4.804, 23.486], [7.456, 2.219, 22.388], [0.536, 7.148, 20.182], [3.968, 7.324, 20.251], [0.458, 2.218, 22.387], [5.707, 3.338, 22.092], [9.312, 9.876, 18.117], [5.835, 7.278, 18.234], [0.587, 4.995, 16.398], [5.71, 0.812, 21.906], [9.207, 4.803, 23.487], [0.455, 0.844, 23.858], [7.094, 9.849, 16.752], [5.726, 5.623, 14.829], [0.941, 2.593, 15.868], [0.939, 4.315, 11.764], [1.445, 1.327, 17.982], [8.64, 0.723, 14.345], [1.655, 6.739, 15.807], [7.506, 3.37, 17.435], [5.852, 4.567, 16.765], [4.27, 9.976, 15.61], [7.945, 5.438, 14.284], [9.118, 7.407, 18.32], [6.733, 2.244, 15.484], [8.218, 2.947, 14.025], [2.797, 8.132, 14.392], [0.487, 2.083, 20.242], [7.483, 10.063, 19.901], [2.076, 0.485, 15.932], [1.352, 8.269, 12.438], [0.727, 8.669, 16.631], [9.178, 9.591, 15.887]]}, "structure_after_r2SCAN": {"cell_angstrom": [10.5, 10.5, 29.0], "elements": "O Si O O O O O O O O O O O Si Si Si O O Si Si O O O O Si Si O Si Si O Si O Si O O O O Si O Si Si O O O Si O O O O O Si O O O O O O O Si O Si O Si O O Si Si Si Si O O O O Hf O O O Hf O O O Hf O O Hf O O Hf Hf O O Hf O O O O Hf O O O O Hf Hf O Hf O Hf Hf O Hf O O O Hf O O Hf O O Hf O O O Hf Hf O Hf O O O O Hf Hf O O Hf O O O O O Hf O O Lu O Lu O O Lu Lu O O O O O Lu O O O Pm Pm O Lu", "tags": "10011000111011110011001000001110011011000111110101101001111000011100110012112122211122112221111112212122222121121222112122112111221221122111222111111111111111111111", "positions_angstrom": [[7.187, 9.109, 11.709], [8.002, 7.991, 5.971], [7.133, 3.147, 7.342], [7.993, 6.476, 9.352], [1.316, 6.527, 10.743], [8.863, 3.274, 5.435], [6.727, 7.056, 5.585], [1.797, 2.548, 8.421], [8.923, 7.147, 12.245], [8.707, 7.962, 14.819], [3.317, 7.877, 9.919], [3.029, 1.208, 6.507], [9.783, 9.533, 12.276], [5.828, 9.974, 11.853], [1.346, 1.277, 11.423], [0.286, 3.913, 15.177], [7.755, 9.486, 5.31], [6.931, 1.698, 5.086], [4.852, 4.77, 11.367], [4.465, 8.705, 14.46], [6.109, 5.636, 7.718], [7.339, 0.576, 7.446], [10.528, 3.694, 10.075], [2.779, 5.827, 8.323], [5.842, 5.8, 6.13], [6.678, 1.872, 8.213], [9.803, 2.257, 7.89], [6.895, 0.259, 5.887], [4.533, 8.832, 9.339], [9.317, 3.575, 15.82], [9.148, 6.746, 13.86], [10.271, 7.116, 8.103], [10.006, 3.238, 6.572], [10.519, 1.577, 12.447], [10.6, 4.023, 13.592], [5.298, 10.439, 5.889], [5.804, 5.628, 10.383], [6.479, 2.38, 11.223], [10.113, 4.796, 7.018], [2.876, 5.554, 6.723], [8.895, 7.682, 8.761], [7.049, 1.937, 9.761], [5.098, 3.207, 11.037], [4.939, 9.828, 10.528], [8.675, 8.574, 11.543], [2.195, 2.613, 11.595], [8.03, 8.326, 7.556], [3.331, 5.197, 10.836], [1.516, 6.285, 6.138], [6.163, 1.022, 12.087], [10.059, 0.304, 13.273], [4.183, 9.732, 8.055], [7.55, 3.216, 12.031], [0.881, 2.665, 5.923], [4.234, 6.1, 6.0], [9.187, 8.651, 10.01], [5.02, 9.395, 13.112], [0.337, 6.756, 13.935], [2.667, 6.366, 9.851], [3.01, 3.944, 6.53], [10.464, 6.344, 6.679], [6.355, 4.455, 5.315], [4.367, 0.51, 7.093], [5.032, 5.158, 12.896], [0.529, 1.077, 10.015], [6.402, 6.368, 9.114], [2.219, 2.569, 6.842], [7.271, 3.165, 5.73], [0.343, 2.432, 9.142], [5.75, 7.848, 9.007], [9.401, 7.14, 5.673], [5.075, 1.674, 7.995], [0.634, 10.039, 19.867], [9.467, 10.05, 23.237], [2.508, 6.94, 17.863], [2.748, 9.522, 18.548], [5.967, 8.586, 21.843], [9.422, 6.049, 19.519], [2.467, 0.809, 21.657], [2.468, 3.335, 21.845], [7.718, 0.843, 23.612], [7.624, 8.759, 18.235], [4.468, 5.008, 18.94], [0.636, 10.195, 14.315], [7.716, 7.468, 22.133], [4.216, 6.094, 23.604], [9.431, 2.211, 18.07], [4.178, 3.979, 16.955], [2.468, 10.052, 23.238], [4.218, 8.902, 23.664], [9.465, 0.804, 21.654], [6.082, 0.896, 19.588], [7.723, 2.035, 20.084], [2.538, 3.875, 18.246], [4.143, 2.076, 16.179], [7.691, 7.286, 20.047], [5.89, 0.905, 16.138], [4.218, 0.844, 23.608], [2.468, 8.584, 21.846], [2.002, 10.38, 11.852], [5.968, 6.06, 21.652], [2.397, 5.608, 19.372], [4.217, 2.219, 22.137], [9.467, 3.33, 21.848], [5.967, 4.803, 23.233], [7.714, 3.654, 23.663], [4.216, 7.47, 22.135], [0.715, 3.117, 17.762], [7.716, 8.902, 23.66], [4.243, 8.211, 18.251], [4.178, 1.632, 19.96], [0.719, 3.651, 23.663], [7.815, 4.884, 18.944], [5.968, 10.053, 23.237], [9.469, 8.581, 21.845], [0.715, 6.092, 23.613], [9.45, 0.811, 19.514], [5.487, 9.763, 18.515], [9.471, 6.053, 21.652], [2.312, 0.757, 19.565], [2.462, 6.058, 21.654], [4.218, 3.653, 23.663], [0.42, 4.79, 19.062], [0.702, 8.625, 18.422], [0.717, 7.464, 22.138], [3.62, 5.296, 15.668], [6.151, 5.918, 19.469], [5.398, 7.6, 15.1], [0.718, 8.901, 23.664], [7.717, 6.095, 23.604], [6.262, 1.881, 17.839], [2.467, 4.802, 23.236], [7.716, 2.216, 22.138], [0.787, 7.16, 19.957], [4.237, 7.338, 19.986], [0.718, 2.216, 22.137], [5.967, 3.336, 21.842], [9.554, 9.885, 17.926], [6.1, 7.276, 17.983], [0.808, 5.028, 16.226], [5.97, 0.81, 21.656], [9.467, 4.801, 23.237], [0.715, 0.841, 23.608], [7.31, 9.904, 16.562], [5.936, 5.657, 14.708], [1.172, 2.627, 15.679], [1.111, 4.386, 11.643], [1.67, 1.304, 17.753], [8.817, 0.714, 14.197], [1.872, 6.774, 15.622], [7.729, 3.362, 17.242], [6.062, 4.575, 16.618], [4.36, 9.931, 15.575], [8.143, 5.479, 14.149], [9.378, 7.428, 18.087], [6.942, 2.272, 15.274], [8.455, 2.942, 13.83], [2.958, 8.123, 14.157], [0.746, 2.1, 19.993], [7.74, 10.067, 19.696], [2.292, 0.562, 15.742], [1.469, 8.316, 12.344], [1.019, 8.745, 16.439], [9.412, 9.629, 15.731]]}, "notes_on_the_results": {"known_limit": "Where our DFT code holds a lanthanide's 4f shell in the core, it uses pslibrary's PAW files with an added f projector. That projector was set by agreement with VASP, so a repeat in VASP isn't wholly independent. "}, "run_times": ["melt and quench of 2 cells with the learned potential PET-MAD, 64 runs (164 atoms): 2,552 to 5,030 s each on 4 vCPUs (AMD EPYC, Intel Xeon).", "r²SCAN relaxation in our DFT code, 128 runs (164 atoms): 147 to 1,136 s each on 16 vCPUs (AMD EPYC, Intel Xeon).", "HSE06 single point in our DFT code, 4 runs (164 atoms): 464 to 1,301 s each on 16 vCPUs (AMD EPYC, Intel Xeon)."]}